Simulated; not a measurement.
{"material": "amorphous SiO₂/largely crystalline HfO₂ with an oxide layer of 75% Ra and 25% Ta", "family": "dipole layers between amorphous silica and largely crystalline hafnia", "design": {"dopant": "Ra", "codopant": "Ta", "share": 25}, "added_cations_1e14_per_cm2": {"Ra": 5.44, "Ta": 1.81}, "method": "Learned potentials made this structure. NEP89 quenched the two films, and PET-MAD relaxed them, and then, with every mass set to 25 u, melted the middle of the stack at 5000 K, held it at 3200 K for 4.5 ps, cooled it to 1400 K in 9 ps and then to 100 K, and relaxed it. r²SCAN at 500 eV (PAW, Γ point, dipole correction) then relaxed it for up to 12 steps, towards 0.12 eV/Å. Atoms tagged 0 stayed where the potentials put them, and those tagged 2 moved as one body. The undoped stacks' and crystalline oxides' values were calculated beforehand in the DFT code, with the same PAW files. A threshold shift is the vacuum step of a blank, which is the same stack with a layer of HfO₂, less this stack's.", "check_against_measurements": "This method missed its check: for six elements, differences between mean shifts were 0.32 V off, where 0.25 was allowed and predicting no change gives 0.44. That supports a large change's direction, and not its size. The other quantities are unchecked. No measured shift was compared for Ra.", "limits": "There is no silicon channel, gate metal or fixed charge, and the layer was put at the interface by hand. The potentials have no explicit long-range electrostatics. PET-MAD's energies favour large dipoles more than r²SCAN's do, so it probably exaggerates differences between layers. The slab's free faces can set its gap. The melt's height is fixed by an assumed volume for each oxide, which the added thickness mostly repeats.", "note": "This is one small glass. Its step scatters from glass to glass by 0.6 to 1.2 V, depending on the layer, so only the mean of many is a prediction. A state's shares are as the DFT code divides it among the atoms, and another division would give other shares.", "zero_of_the_shifts": "The blank only adds HfO₂ to HfO₂, which should shift nothing, yet its vacuum step lies 0.26 ± 0.05 V from that of the stack with no layer, for an unknown cause. So the zero of these shifts is unsure by about that much, and those from the blank were mostly more negative than the measured ones.", "threshold_shift_of_all_cells_V": {"mean": -0.951, "standard_error": 0.089, "cells": 128, "mean_from_the_stack_with_no_layer": -0.686}, "r2SCAN": {"vacuum_step_hafnia_less_silica_eV": -2.097, "slab_gap_eV": 3.418, "highest_filled_state_shares": {"Si": 0.0, "O": 0.94, "Hf": 0.02, "Ra": 0.03, "Ta": 0.0}, "lowest_empty_state_shares": {"Si": 0.0, "O": 0.38, "Hf": 0.61, "Ra": 0.0, "Ta": 0.0}, "threshold_shift_V": 0.231, "largest_force_left_eV_per_angstrom": 0.109, "dopants": {"Ra": {"effective_coordination_number": 5.64, "oxygen_bond_angstrom": 2.818, "share_of_its_oxygens_on_Si": 0.41, "share_of_its_oxygens_on_Hf": 0.59}, "Ta": {"effective_coordination_number": 5.81, "oxygen_bond_angstrom": 1.983, "share_of_its_oxygens_on_Si": 0.3, "share_of_its_oxygens_on_Hf": 0.6}}, "Si_O_Si_bridges": 44, "oxygens_on_one_Si": 8, "O_O_bonds": 0}, "structure_from_the_learned_potentials": {"cell_angstrom": [10.5, 10.5, 30.0], "elements": "Si O O O O Si O Si O O O O O O O O Si O O O O Si Si O Si Si Si Si O O O O O O O O O Si O O O Si Si O O O Si O Si Si Si Si O O Si O O O O O O O Si Si O O Si Si O Si O O O O O O O Hf O O O O O O Hf Hf Hf Hf Hf Hf Hf O O Hf Hf Hf Hf Hf Hf Hf Hf Hf Hf O O O O O Hf O O O Hf O O Hf O O O O O O O O O O O O O Hf O O Hf O O O O O Hf O O O O O O O O O O Ra O O O Ra Ra O Ta Ta Ra O Ra O Ra", "tags": "0000011001100101111111111000100010000001101111100111010010010100111111102211121211121211122221211111122122122111212211122212221222112222111221121111111111111111111", "positions_angstrom": [[9.438, 1.567, 7.309], [3.667, 6.087, 7.469], [10.252, 8.343, 5.689], [7.912, 2.169, 7.462], [0.241, 3.894, 8.59], [10.416, 8.975, 11.662], [9.97, 8.883, 13.177], [0.986, 3.529, 7.217], [6.335, 0.138, 7.224], [8.111, 2.341, 10.59], [7.891, 3.951, 12.864], [3.45, 8.221, 8.992], [4.907, 9.695, 5.332], [1.163, 2.034, 10.789], [9.073, 8.654, 8.188], [10.141, 2.154, 13.03], [0.467, 4.822, 12.535], [4.959, 8.817, 12.151], [10.146, 4.662, 11.099], [4.518, 6.724, 13.945], [1.452, 8.477, 11.337], [6.472, 6.292, 10.333], [3.416, 0.621, 13.901], [10.036, 4.747, 13.845], [0.049, 5.203, 9.579], [6.342, 1.71, 7.579], [2.511, 9.424, 8.402], [1.383, 8.343, 5.892], [9.483, 7.942, 10.83], [2.467, 2.821, 7.339], [5.47, 8.047, 7.272], [5.261, 2.635, 6.763], [3.474, 6.753, 11.483], [9.355, 0.16, 6.529], [1.267, 4.969, 6.543], [10.402, 2.577, 6.453], [9.43, 6.233, 8.929], [3.481, 10.419, 5.744], [10.253, 1.352, 8.703], [1.839, 10.393, 9.46], [6.026, 6.476, 11.888], [2.72, 5.62, 6.222], [1.9, 6.927, 11.241], [7.376, 4.952, 10.374], [5.925, 1.682, 9.153], [7.277, 7.544, 9.735], [1.13, 2.174, 12.391], [7.583, 8.795, 5.944], [6.082, 9.27, 6.408], [6.609, 1.625, 10.596], [4.664, 7.263, 12.465], [8.842, 7.641, 9.392], [2.229, 6.995, 5.458], [10.207, 10.417, 10.963], [9.071, 9.065, 6.6], [2.196, 9.582, 5.173], [4.803, 0.764, 13.052], [1.453, 8.596, 7.498], [3.56, 4.339, 5.556], [5.213, 6.236, 9.358], [3.37, 10.364, 7.384], [1.398, 6.105, 9.912], [4.518, 7.212, 8.281], [3.714, 2.834, 6.242], [2.078, 1.028, 13.027], [1.672, 3.701, 12.664], [5.866, 10.055, 12.685], [7.511, 3.668, 11.342], [1.156, 6.271, 12.54], [0.59, 0.796, 9.937], [5.986, 2.918, 11.454], [3.457, 1.497, 5.313], [0.241, 10.051, 22.8], [3.745, 2.277, 23.008], [0.832, 0.327, 20.132], [3.064, 2.325, 18.949], [6.56, 4.301, 18.893], [7.244, 0.805, 24.389], [5.568, 3.618, 21.209], [7.24, 10.051, 22.802], [1.597, 5.271, 17.315], [5.549, 7.755, 18.316], [1.68, 3.253, 21.094], [5.492, 7.212, 24.82], [6.707, 7.675, 19.794], [3.743, 0.803, 24.387], [7.341, 4.214, 16.953], [6.98, 0.177, 20.782], [1.659, 3.93, 18.814], [1.992, 8.642, 23.284], [8.993, 3.395, 23.304], [8.991, 4.769, 24.774], [1.994, 1.955, 24.824], [10.351, 6.327, 17.521], [5.493, 8.642, 23.284], [9.751, 9.753, 19.519], [7.368, 4.63, 20.731], [4.932, 3.07, 19.314], [3.266, 1.779, 16.93], [3.689, 5.906, 21.072], [0.059, 2.071, 20.821], [7.242, 6.061, 24.399], [3.742, 6.062, 24.398], [5.775, 8.988, 21.072], [8.992, 7.211, 24.82], [5.491, 10.016, 24.751], [8.46, 5.792, 17.485], [1.99, 4.769, 24.773], [5.493, 3.394, 23.305], [3.213, 9.728, 14.6], [3.662, 10.474, 17.358], [9.423, 3.822, 16.147], [0.242, 6.061, 24.397], [9.511, 1.422, 15.377], [3.74, 4.802, 22.819], [0.243, 0.805, 24.388], [8.918, 3.439, 21.212], [8.304, 6.332, 20.342], [7.264, 2.892, 15.102], [0.241, 4.803, 22.818], [5.492, 4.77, 24.773], [7.243, 4.804, 22.818], [0.358, 5.355, 19.557], [0.243, 2.28, 23.009], [8.995, 10.014, 24.752], [1.991, 7.211, 24.818], [5.601, 1.232, 19.892], [3.742, 7.525, 23.003], [0.241, 7.525, 23.001], [8.993, 8.64, 23.285], [5.576, 6.319, 20.871], [10.312, 7.44, 15.96], [1.994, 3.394, 23.304], [8.993, 1.954, 24.826], [7.242, 7.524, 23.002], [7.244, 2.279, 23.01], [9.321, 8.539, 21.168], [7.63, 9.509, 19.235], [0.002, 6.837, 20.774], [5.495, 1.954, 24.827], [1.993, 10.016, 24.753], [5.061, 2.712, 17.284], [0.054, 7.892, 18.964], [3.738, 10.05, 22.8], [6.785, 9.628, 13.923], [1.331, 2.463, 16.989], [3.554, 1.898, 14.934], [8.858, 0.804, 20.658], [6.062, 5.25, 15.909], [3.314, 10.039, 19.855], [10.409, 2.81, 18.987], [9.908, 0.178, 17.688], [8.035, 2.27, 17.701], [4.019, 6.805, 16.478], [8.231, 7.113, 14.166], [3.532, 4.81, 19.459], [9.838, 2.037, 17.209], [9.022, 3.084, 14.373], [0.684, 9.713, 15.219], [6.601, 0.211, 11.356], [6.538, 0.274, 16.412], [2.071, 7.18, 21.045], [5.042, 3.91, 13.801]]}, "structure_after_r2SCAN": {"cell_angstrom": [10.5, 10.5, 30.0], "elements": "Si O O O O Si O Si O O O O O O O O Si O O O O Si Si O Si Si Si Si O O O O O O O O O Si O O O Si Si O O O Si O Si Si Si Si O O Si O O O O O O O Si Si O O Si Si O Si O O O O O O O Hf O O O O O O Hf Hf Hf Hf Hf Hf Hf O O Hf Hf Hf Hf Hf Hf Hf Hf Hf Hf O O O O O Hf O O O Hf O O Hf O O O O O O O O O O O O O Hf O O Hf O O O O O Hf O O O O O O O O O O Ra O O O Ra Ra O Ta Ta Ra O Ra O Ra", "tags": "0000011001100101111111111000100010000001101111100111010010010100111111102211121211121211122221211111122122122111212211122212221222112222111221121111111111111111111", "positions_angstrom": [[9.438, 1.567, 7.309], [3.667, 6.087, 7.469], [10.252, 8.343, 5.689], [7.912, 2.169, 7.462], [0.241, 3.894, 8.59], [10.37, 8.95, 11.669], [9.991, 8.942, 13.197], [0.986, 3.529, 7.217], [6.335, 0.138, 7.224], [7.969, 2.426, 10.67], [7.665, 4.075, 12.902], [3.45, 8.221, 8.992], [4.907, 9.695, 5.332], [1.033, 1.968, 10.93], [9.073, 8.654, 8.188], [9.92, 2.251, 13.164], [0.349, 4.876, 12.564], [4.745, 9.003, 12.189], [10.092, 4.678, 11.099], [4.375, 6.899, 13.905], [1.391, 8.463, 11.275], [6.433, 6.403, 10.357], [3.237, 0.78, 14.12], [9.852, 4.896, 13.826], [0.029, 5.193, 9.588], [6.342, 1.71, 7.579], [2.511, 9.424, 8.402], [1.383, 8.343, 5.892], [9.416, 7.894, 10.873], [2.467, 2.821, 7.339], [5.47, 8.047, 7.272], [5.261, 2.635, 6.763], [3.447, 6.813, 11.43], [9.355, 0.16, 6.529], [1.267, 4.969, 6.543], [10.402, 2.577, 6.453], [9.43, 6.233, 8.929], [3.481, 10.419, 5.744], [10.253, 1.352, 8.703], [1.832, 10.417, 9.451], [5.987, 6.718, 11.887], [2.72, 5.62, 6.222], [1.865, 6.924, 11.221], [7.319, 5.06, 10.432], [5.889, 1.699, 9.138], [7.249, 7.6, 9.673], [0.913, 2.202, 12.527], [7.583, 8.795, 5.944], [6.082, 9.27, 6.408], [6.455, 1.733, 10.63], [4.567, 7.423, 12.434], [8.831, 7.639, 9.398], [2.229, 6.995, 5.458], [10.118, 10.349, 10.892], [9.071, 9.065, 6.6], [2.196, 9.582, 5.173], [4.58, 0.928, 13.203], [1.453, 8.596, 7.498], [3.56, 4.339, 5.556], [5.19, 6.252, 9.374], [3.37, 10.364, 7.384], [1.387, 6.075, 9.901], [4.518, 7.212, 8.281], [3.714, 2.834, 6.242], [1.854, 1.099, 13.263], [1.501, 3.716, 12.754], [5.637, 10.229, 12.786], [7.34, 3.761, 11.378], [1.147, 6.268, 12.531], [0.55, 0.772, 9.962], [5.801, 3.061, 11.4], [3.457, 1.497, 5.313], [-0.238, 10.734, 23.002], [3.266, 2.961, 23.21], [0.403, 0.956, 20.422], [2.642, 2.935, 19.09], [6.202, 4.773, 19.064], [6.765, 1.488, 24.591], [5.078, 4.299, 21.405], [6.76, 10.734, 23.004], [1.141, 5.863, 17.489], [5.183, 8.376, 18.446], [1.245, 3.904, 21.335], [5.012, 7.895, 25.022], [6.246, 8.338, 19.979], [3.264, 1.487, 24.589], [7.0, 4.576, 17.079], [6.546, 0.81, 20.967], [1.261, 4.546, 18.962], [1.513, 9.326, 23.486], [8.513, 4.079, 23.506], [8.511, 5.453, 24.976], [1.514, 2.638, 25.026], [9.927, 6.921, 17.764], [5.013, 9.325, 23.486], [9.338, 10.393, 19.764], [6.892, 5.268, 20.891], [4.505, 3.647, 19.477], [2.884, 2.282, 17.079], [3.223, 6.513, 21.23], [-0.382, 2.728, 20.999], [6.762, 6.745, 24.601], [3.262, 6.745, 24.6], [5.311, 9.642, 21.277], [8.512, 7.894, 25.022], [5.011, 10.699, 24.953], [8.194, 6.062, 17.69], [1.511, 5.453, 24.975], [5.014, 4.077, 23.507], [3.098, 9.885, 14.849], [2.986, 10.974, 17.533], [9.066, 4.165, 16.166], [-0.238, 6.744, 24.599], [9.185, 1.72, 15.561], [3.261, 5.485, 23.021], [-0.236, 1.488, 24.59], [8.456, 4.119, 21.413], [7.834, 6.967, 20.487], [6.963, 3.144, 15.173], [-0.238, 5.486, 23.02], [5.012, 5.453, 24.975], [6.763, 5.487, 23.02], [-0.016, 5.954, 19.812], [-0.237, 2.963, 23.211], [8.516, 10.698, 24.954], [1.512, 7.894, 25.02], [5.129, 1.858, 20.178], [3.263, 8.209, 23.205], [-0.238, 8.208, 23.203], [8.513, 9.324, 23.487], [5.095, 6.974, 21.031], [9.757, 7.99, 16.2], [1.515, 4.077, 23.506], [8.514, 2.637, 25.028], [6.762, 8.208, 23.204], [6.765, 2.963, 23.212], [8.831, 9.171, 21.406], [7.21, 10.152, 19.446], [-0.464, 7.445, 20.98], [5.016, 2.638, 25.029], [1.514, 10.7, 24.955], [4.729, 3.131, 17.494], [-0.43, 8.499, 19.221], [3.258, 10.733, 23.002], [6.569, 9.803, 14.009], [0.972, 2.999, 17.077], [3.377, 2.086, 15.114], [8.421, 1.466, 20.89], [5.825, 5.625, 15.993], [2.903, 10.606, 20.047], [10.049, 3.375, 19.13], [9.64, 0.664, 17.915], [7.722, 2.677, 17.856], [3.788, 7.499, 16.336], [8.065, 7.35, 14.17], [3.101, 5.413, 19.634], [9.528, 2.491, 17.341], [8.744, 3.307, 14.448], [0.398, 10.114, 15.34], [6.382, 0.373, 11.463], [6.279, 0.782, 16.435], [1.619, 7.811, 21.262], [4.801, 4.156, 13.843]]}, "run_times": ["melt and quench of 2 cells with the learned potential PET-MAD, 64 runs (163 atoms): 2,093 to 5,482 s each on 4 vCPUs (AMD EPYC, Intel Xeon).", "r²SCAN relaxation, 128 runs (163 atoms): 359 to 2,235 s each on 16 vCPUs (AMD EPYC, Intel Xeon).", "HSE06 single point, 4 runs (163 atoms): 521 to 1,198 s each on 16 vCPUs (AMD EPYC, Intel Xeon)."]}